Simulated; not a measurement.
{"formula": "ScIrGa", "space_group": "P-62m", "property": "orbital make-up of the electronic states", "method": {"name": "r²SCAN, with Löwdin's projections of the states", "program": "our DFT code", "known_error": "In our tests on 61 crystals, our DFT code and VASP agreed within 0.05 eV on a centre and 1 point on a share nine times in ten, but another choice of orbitals often changes a share by 10 to 60% of itself, and typically moves a centre by 0.1 eV, or by 0.3 for an early metal's d and 0.7 for a metal's p."}, "notes": ["Our DFT code projects the states on free atoms' orbitals, made orthogonal by Löwdin's method, and our own script averages over energy, so counts and shares are approximate.", "A shell's centre is the mean energy of the middle 80% of its filled states, over all its element's atoms, and its marks are the means around their 10% and 90% points. Its count includes its share of the bonds, so a formally empty shell has one too.", "Energies are from the Fermi level, and states are counted down to −12 eV, or −17 for Sc 3d, Ga 4s and Ga 4p. A shell may have gaps between its marks, so its centre is a mean and needn't be a level. Weight in a distant band can pull a mark far out, and the centre too.", "Densities of states are of both spins, and are converged to about 5%, except beside narrow peaks and in dips. Those at the Fermi level are averaged over about 0.1 eV, so beside a steep edge they take in its tail.", "The rest of the states lies in shells that aren't named, such as most elements' outer s, or in no orbital, as between the atoms. Most metals' empty p shells aren't projected on, so their neighbours' counts and shares take in part of that weight.", "The d shell of Sc is wide enough to take in part of the neighbours' states, so its weight in the filled states and at the Fermi level can be too high.", "These states are calculated without spin–orbit coupling, which would split Ir 5d."], "caution": "The crystal's structure or ground state is in some doubt; see the notes after the results.", "values": {"filled_shells": {"Sc 3d": {"electrons_per_atom": 1.8, "centre_eV": -2.58, "lower_mark_eV": -5.5, "upper_mark_eV": -0.4}, "Ir 5d": {"electrons_per_atom": 8.1, "centre_eV": -2.83, "lower_mark_eV": -4.4, "upper_mark_eV": -1.4}, "Ga 4s": {"electrons_per_atom": 1.2, "centre_eV": -6.98, "lower_mark_eV": -9.1, "upper_mark_eV": -2.3}, "Ga 4p": {"electrons_per_atom": 2.3, "centre_eV": -3.39, "lower_mark_eV": -6.5, "upper_mark_eV": -0.5}}, "states_at_the_fermi_level_per_eV_per_atom": 0.59, "mean_states_per_eV_per_atom_in_ranges_from_the_fermi_level": {"−1.5 to 0 eV": 0.48, "−0.3 to 0 eV": 0.51, "0 to 0.3 eV": 0.7, "0 to 1.5 eV": 0.5}, "shares_at_the_fermi_level_percent": {"Sc 3d": 38, "Ga 4p": 29, "Ir 5d": 21, "Ga 4s": 2, "the rest": 10}, "states_at_the_fermi_level_per_eV_per_atom_of_its_element": {"Sc 3d": 0.67, "Ir 5d": 0.38, "Ga 4s": 0.042, "Ga 4p": 0.51}}, "structure": {"cell": {"a": 6.98, "c": 3.619}, "sites": [["Sc", "3f", 0.4026, 0, 0], ["Ir", "1a", 0, 0, 0], ["Ir", "2d", "1/3", "2/3", 0.5], ["Ga", "3g", 0.7392, 0, 0.5]], "relaxed_in": "r²SCAN", "starting_structure": "a calculated one from the Alexandria database"}, "ground_state": {"method": "r²SCAN", "program": "our DFT code", "energy_above_hull_meV_per_atom": 29, "magnetic_order": "none"}, "notes_on_the_results": {"notes": ["Within 1.5 eV of the Fermi level the density of states, per eV and atom and averaged over about 0.1 eV, is highest (0.78) at +0.30 eV. It stays above half of that from −0.83 to +1.18 eV. Within 1.5 eV of the Fermi level it is lowest (0.23) at +1.35 eV.", "The remaining notes are on the crystal's structure and ground state.", "Another structure of this formula, one built by analogy with a form of YIrGa, in space group Pnma, lies 20 meV per atom below the crystal."]}, "run_times": {"this_property": ["Our DFT code, r²SCAN single point with density of states (9 atoms, 360 k-points, 2,178-point k-mesh for the density of states): 23 s on 16 vCPUs (AMD EPYC)."]}}